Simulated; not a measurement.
{"material": "amorphous Ge₂₀Te₅₂S₂₈", "nominal_atomic_percent": {"Ge": 20.0, "S": 28.0, "Te": 52.0}, "how_its_cells_were_made": "A learned potential (a NEP) cooled 6 melts of about 100 atoms (starting temperature 1200 K) at 0.7 K/ps, under 0.3 GPa, and another, PET-MAD, annealed them. VASP, in r²SCAN+rVV10 without spin, then relaxed each glass's atoms and volume at 0 K. The melts were cooled under a load, which was chosen to bring six trial glasses near their measured densities. So fast a quench leaves more disorder than a real glass has, and the composition may really crystallise or unmix.", "cell": "Number 4 of 6. One cell's values scatter about the glass's.", "atoms_in_the_cell": {"Ge": 20, "S": 28, "Te": 52}, "structure": {"method": "A learned potential's quench, last relaxed in r²SCAN+rVV10 by our DFT code.", "cubic_cell_side_angstrom": 14.906, "positions_angstrom": {"Ge": [[8.24, 2.33, 3.41], [13.82, 8.9, 13.42], [11.36, 6.43, 13.6], [1.95, 8.12, 1.64], [11.25, 9.75, 14.45], [0.5, 5.27, 2.91], [12.42, 4.53, 4.28], [12.4, 4.5, 1.45], [5.8, 7.84, 1.66], [3.31, 5.0, 0.91], [6.27, 5.47, 7.17], [5.26, 0.28, 3.65], [4.72, 2.76, 8.76], [14.41, 12.59, 4.87], [4.65, 7.8, 9.26], [6.19, 11.06, 10.03], [2.33, 14.69, 4.14], [9.28, 5.18, 5.53], [7.56, 1.03, 10.3], [7.44, 8.11, 4.93]], "S": [[1.32, 12.79, 3.53], [7.69, 8.45, 2.73], [12.03, 9.76, 12.34], [11.16, 4.38, 14.53], [8.14, 4.25, 7.18], [11.34, 4.54, 6.21], [8.71, 4.56, 3.49], [4.18, 14.29, 5.41], [2.64, 4.72, 3.04], [2.33, 6.75, 14.81], [4.37, 4.35, 7.2], [11.96, 2.82, 2.89], [13.58, 6.68, 13.5], [5.89, 6.5, 5.23], [3.05, 3.15, 14.6], [10.31, 7.81, 0.12], [9.4, 7.41, 5.71], [6.13, 2.28, 4.17], [6.59, 6.67, 9.03], [0.17, 7.49, 2.81], [11.95, 6.19, 2.86], [14.56, 4.59, 4.88], [9.87, 11.37, 0.19], [4.7, 9.52, 10.67], [14.6, 4.28, 1.07], [0.84, 1.22, 4.85], [3.44, 0.69, 2.41], [13.28, 9.81, 0.51]], "Te": [[10.51, 1.95, 8.44], [12.34, 12.38, 3.24], [3.66, 8.62, 6.86], [8.0, 9.69, 8.65], [14.43, 13.4, 13.44], [3.7, 13.11, 14.11], [10.43, 13.27, 13.67], [2.93, 11.43, 7.32], [1.27, 9.45, 12.58], [6.93, 13.66, 2.36], [11.89, 4.08, 10.15], [5.07, 13.24, 9.1], [7.4, 11.75, 12.2], [9.91, 0.96, 4.94], [6.65, 1.29, 7.88], [8.48, 13.62, 5.54], [9.92, 14.82, 10.15], [13.66, 6.24, 9.52], [1.07, 3.96, 9.2], [10.6, 11.55, 5.15], [14.38, 11.34, 10.18], [6.86, 10.39, 6.05], [13.76, 2.35, 8.74], [6.41, 0.5, 0.21], [8.56, 2.12, 0.81], [3.05, 6.35, 10.63], [1.65, 14.88, 14.46], [10.4, 11.46, 8.78], [14.26, 2.58, 12.87], [8.68, 9.21, 11.76], [1.83, 3.7, 12.48], [7.86, 3.43, 11.27], [0.02, 10.25, 6.01], [11.73, 9.01, 8.49], [14.04, 0.51, 11.07], [12.4, 14.59, 0.07], [5.73, 14.49, 11.5], [2.0, 12.33, 9.79], [5.11, 3.56, 11.26], [3.9, 8.53, 3.29], [1.01, 8.22, 9.93], [12.48, 8.97, 5.81], [10.07, 6.21, 11.4], [1.4, 10.54, 0.92], [7.0, 7.33, 12.96], [3.96, 11.51, 1.5], [12.88, 13.11, 8.65], [2.54, 1.46, 8.84], [5.88, 5.3, 1.06], [14.53, 14.66, 6.47], [1.47, 7.11, 6.89], [5.64, 9.28, 14.43]]}}, "density": {"method": "The volume that VASP's r²SCAN+rVV10 gave after the learned potential's quench.", "known_error": "It was about 4% under the measured density in 32 chalcogenide glasses and films.", "g_per_cm3": 4.51}, "thermal_conductivity": {"method": "Calculated by the harmonic theory of Allen and Feldman, in r²SCAN+rVV10 without spin, by our plane-wave PAW DFT code. That relaxed the cell's atoms again at its volume, to 0.003 eV/Å, and found its force constants by perturbation theory, at 300 eV and Γ. They were interpolated to 4×4×4 wavevectors. The long-ranged forces of the Born charges are left out in this cell, and the levels there are smeared by 0.05 eV. A mode's diffusivity sums its couplings to the others by the heat flux, and we gave that sum's delta function a Gaussian's standard deviation of 0.38 meV, which is four spacings of the lower half of the modes. The modes have Bose–Einstein statistics, and the structure is frozen at every temperature. Anharmonicity, the long free paths of sound waves, any electrons' heat and a film's interfaces are left out.", "known_error": "It usually reads low, and it failed its check on changes. For about 35 chalcogenide glasses and films at room temperature, it gave a median of about 0.75 of the measured value, and 0.6 to 1.15 for eight in ten. Most bulk selenides read about 0.7, as did Ge₂Sb₂Te₅, the best-measured film, while one laboratory's films and two Te-rich glasses mostly read high. It followed the changes among bulk Ge–Ga–Se glasses, but among like tellurides it did worse than assuming none. Other temperatures are unchecked, and many such glasses soften or crystallise below 600 K.", "at_300_k_w_per_m_k": 0.12, "along_x_y_and_z_at_300_k_w_per_m_k": [0.154, 0.11, 0.0947], "by_temperature_w_per_m_k": {"100 K": 0.11, "150 K": 0.115, "200 K": 0.118, "250 K": 0.119, "300 K": 0.12, "400 K": 0.12, "500 K": 0.121, "600 K": 0.121}, "notes_on_the_results": {"cautions": ["Its response to a field was very uneven, or off by over 10% by the program's estimate, so it was run again without the field."]}}, "run_times": ["r²SCAN+rVV10 relaxation, perturbation theory with a field and Allen–Feldman sums in our DFT code (100 atoms): 1,148 s on 16 vCPUs (AMD EPYC).", "r²SCAN+rVV10 relaxation, perturbation theory and Allen–Feldman sums in our DFT code (100 atoms): 830 s on 16 vCPUs (AMD EPYC)."]}